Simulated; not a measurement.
{"material": "Ru(0001) on HfC(110) (rock salt structure)", "family": "metal films on conducting carbides and nitrides", "design": {"metal": "Ru(0001)", "substrate": "HfC(110)"}, "interface": "Ru(0001) on HfC(110) (rock salt structure)", "metal_structure": "hcp", "model": "A clean film on a clean face, at 0 K. It is strained to a common cell with at least six of its atoms to a layer, and never to a smaller one or a multiple of that, even where the two lattices match, so it usually meets the face at many different sites. The work of adhesion is the work to part them, or twice the metal's surface energy if that is less. The contact angle follows from it by the Young–Dupré equation.", "method": "r²SCAN+rVV10 with PAW at 450 eV, in the DFT code. The learned potential PET-MAD searched for the face's reconstruction and the film's placing, and DFT relaxed the lowest that it found, with the ceramic's lower half held and the film's outer layers rigid. There is no dipole correction. The ceramic's surface energy is that of the lowest reconstruction that PET-MAD found in short searches of the face's smallest cell and of larger ones, by r²SCAN+rVV10, with its own PAW datasets and a smooth cutoff centred on 390 eV. It was relaxed on the slab's top, and the underside's share was taken off, so that the value is for a slab with it on both faces. A longer search might lower it. Each material's crystal, the ceramic's surface energy, the metal's and an insulator's band edges were calculated once beforehand, and aren't among this design's timed runs. The crystals and edges are from the DFT code, and a surface energy whose method isn't given above is from the DFT code.", "check_against_measurements": {"summary": "The work of adhesion was compared with published wetting, mostly read at second hand (Samsonov 1980, Xiao 1996, Nicholas 1998, Frage 2002, and others). Nearly all is of liquid drops, whose works were divided by 0.78, the median ratio of the liquids' measured tensions to the calculated surface energies. Only six pairs on these crystals were scored, too few for a verdict. Changes between Ag, Cu, Co and Ni on TiN were 0.89 J/m² off, against 1.68 for predicting none. The one change of substrate was 2.7 J/m² off, against a single doubtful angle for Co on ZrN, so the least change is supported only for a change of metal. On TiN and TiC, Ag, Cu, Co and Sn came out 0.5 to 1.2 J/m² too high. Pairs that reacted in the laboratory or were disputed were left out, though some are allowed here, such as Co on TiC. The angle was not scored, and the height is unchecked. Those six are all on the rock salt structure. Two that were found later, Cu on Mo₂C and Ag on Ti₂SnC, were missed by 0.1 and 0.2 J/m². The second was calculated to wet fully, so its value is just twice silver's surface energy. The other structures are unchecked, as are films of Sb, Bi and compounds.", "properties": {"work of adhesion": {"bar": "missed, with an error in a change of 1.30 J/m² where at most 0.45 was allowed, on 4 independent changes where 8 were needed", "least_change_taken_as_resolved": "1.5 J/m²"}}}, "caution": "Some of these results are doubtful; see the notes after them.", "work_of_adhesion_J_per_m2": null, "work_to_part_J_per_m2": null, "work_to_part_before_sides_relax_J_per_m2": null, "work_to_part_by_PET_MAD_J_per_m2": null, "given_back_as_sides_relax_J_per_m2": null, "contact_angle_degrees": null, "metal_surface_energy_J_per_m2": 3.24, "ceramic_surface_energy_mean_of_both_faces_J_per_m2": 3.9, "first_layer_above_highest_ceramic_atom_angstrom": 1.64, "first_layer_to_nearest_ceramic_atom": {"Ru–C": {"least_angstrom": 1.94, "mean_angstrom": 2.38, "film_atoms": 12, "film_atoms_near_the_least": 7, "near_means_within_angstrom": 0.35}, "Ru–Hf": {"least_angstrom": 2.5, "mean_angstrom": 2.75, "film_atoms": 12, "film_atoms_near_the_least": 9, "near_means_within_angstrom": 0.35}}, "in_the_top_angstrom_of_a_cell_of_the_bare_face": "1 C and 1 Hf, for the reconstruction under the film", "area_angstrom2": 75.8, "film_principal_strains": [0.0122, -0.0083], "angle_as_laid_between_film_shortest_in_plane_bond_and_face_shortest_repeat_degrees": 25.2, "k_mesh": [3, 3, 1], "structure_relaxed_by_PET_MAD": {"cell_angstrom": [[-6.548, 4.63, 0.0], [-3.274, -9.26, 0.0], [0.0, 0.0, 25.964]], "elements": ["C", "C", "C", "C", "C", "Hf", "Hf", "Hf", "Hf", "Hf", "C", "C", "C", "C", "C", "Hf", "Hf", "Hf", "Hf", "Hf", "C", "C", "C", "C", "C", "Hf", "Hf", "Hf", "Hf", "Hf", "C", "C", "C", "C", "C", "Hf", "Hf", "Hf", "Hf", "Hf", "C", "C", "C", "C", "C", "Hf", "Hf", "Hf", "Hf", "Hf", "Ru", "Ru", "Ru", "Ru", "Ru", "Ru", "Ru", "Ru", "Ru", "Ru", "Ru", "Ru", "Ru", "Ru", "Ru", "Ru", "Ru", "Ru", "Ru", "Ru", "Ru", "Ru", "Ru", "Ru", "Ru", "Ru", "Ru", "Ru", "Ru", "Ru", "Ru", "Ru", "Ru", "Ru", "Ru", "Ru", "Ru", "Ru", "Ru", "Ru", "Ru", "Ru", "Ru", "Ru", "Ru", "Ru", "Ru", "Ru"], "positions_angstrom": [[-6.548, -2.316, 5.5], [-6.548, 2.315, 5.5], [-3.274, -2.316, 5.5], [-3.274, 2.315, 5.5], [-3.274, -6.946, 5.5], [-6.548, -4.629, 5.58], [-6.548, 0.001, 5.58], [-3.274, -4.629, 5.58], [-3.274, 0.001, 5.58], [-3.274, -9.26, 5.58], [-4.912, -4.63, 7.022], [-4.912, 0.001, 7.022], [-1.638, -4.63, 7.022], [-1.638, 0.001, 7.022], [-8.186, -4.63, 7.022], [-4.911, -2.314, 7.056], [-4.911, 2.316, 7.056], [-1.637, -2.314, 7.056], [-4.911, -6.945, 7.056], [-8.185, -2.314, 7.056], [-6.548, -2.315, 8.716], [-6.548, 2.315, 8.716], [-3.274, -2.315, 8.716], [-3.274, 2.315, 8.716], [-3.274, -6.945, 8.716], [-6.548, -4.63, 8.716], [-6.548, 0.0, 8.716], [-3.274, -4.63, 8.716], [-3.274, 0.0, 8.716], [0.0, 0.0, 8.716], [-4.93, -4.642, 10.386], [-4.917, 0.001, 10.313], [-1.636, -4.635, 10.312], [-1.624, 0.013, 10.38], [-8.185, -4.63, 10.344], [-4.907, -2.325, 10.321], [-4.878, 2.308, 10.329], [-1.636, -2.304, 10.321], [-4.913, -6.944, 10.408], [-8.223, -2.304, 10.326], [-6.338, -2.233, 12.378], [-6.769, 2.261, 12.311], [-3.273, -2.315, 11.941], [-3.388, 2.322, 12.182], [-3.164, -6.958, 12.155], [-6.598, -4.633, 11.879], [-6.55, 0.011, 11.795], [-3.235, -4.558, 11.846], [-3.32, -0.077, 11.842], [-3.229, -9.266, 11.857], [-10.643, -5.859, 14.084], [-12.838, -4.202, 14.291], [-13.098, -6.934, 13.916], [-13.425, -9.666, 14.295], [-13.66, -12.268, 14.045], [-14.934, -2.613, 13.48], [-15.294, -5.462, 14.064], [-15.559, -8.02, 14.085], [-15.837, -10.855, 14.076], [-17.476, -3.787, 14.062], [-17.86, -6.622, 13.5], [-18.02, -9.248, 14.173], [-11.246, -4.355, 16.23], [-13.503, -2.751, 16.225], [-13.755, -5.54, 16.202], [-14.012, -8.165, 16.205], [-14.316, -10.955, 16.251], [-15.663, -1.312, 16.173], [-15.91, -3.953, 16.134], [-16.225, -6.662, 16.21], [-16.454, -9.356, 16.192], [-11.575, -7.05, 16.199], [-11.774, -9.769, 16.183], [-18.658, -7.769, 16.152], [-10.652, -5.773, 18.336], [-12.835, -4.23, 18.336], [-13.108, -6.931, 18.336], [-13.38, -9.632, 18.336], [-13.653, -12.333, 18.336], [-15.018, -2.687, 18.336], [-15.29, -5.388, 18.336], [-15.563, -8.089, 18.336], [-15.836, -10.79, 18.336], [-17.473, -3.844, 18.336], [-17.746, -6.545, 18.336], [-18.019, -9.246, 18.336], [-11.289, -4.359, 20.464], [-13.472, -2.815, 20.464], [-13.744, -5.516, 20.464], [-14.017, -8.217, 20.464], [-14.29, -10.918, 20.464], [-15.654, -1.272, 20.464], [-15.927, -3.973, 20.464], [-16.2, -6.674, 20.464], [-16.473, -9.375, 20.464], [-11.562, -7.06, 20.464], [-11.834, -9.761, 20.464], [-18.656, -7.831, 20.464]]}, "structure_relaxed_by_DFT": {"cell_angstrom": [[-6.548, 4.63, 0.0], [-3.274, -9.26, 0.0], [0.0, 0.0, 25.964]], "elements": ["C", "C", "C", "C", "C", "Hf", "Hf", "Hf", "Hf", "Hf", "C", "C", "C", "C", "C", "Hf", "Hf", "Hf", "Hf", "Hf", "C", "C", "C", "C", "C", "Hf", "Hf", "Hf", "Hf", "Hf", "C", "C", "C", "C", "C", "Hf", "Hf", "Hf", "Hf", "Hf", "C", "C", "C", "C", "C", "Hf", "Hf", "Hf", "Hf", "Hf", "Ru", "Ru", "Ru", "Ru", "Ru", "Ru", "Ru", "Ru", "Ru", "Ru", "Ru", "Ru", "Ru", "Ru", "Ru", "Ru", "Ru", "Ru", "Ru", "Ru", "Ru", "Ru", "Ru", "Ru", "Ru", "Ru", "Ru", "Ru", "Ru", "Ru", "Ru", "Ru", "Ru", "Ru", "Ru", "Ru", "Ru", "Ru", "Ru", "Ru", "Ru", "Ru", "Ru", "Ru", "Ru", "Ru", "Ru", "Ru"], "positions_angstrom": [[-6.548, -2.316, 5.5], [-6.548, 2.315, 5.5], [-3.274, -2.316, 5.5], [-3.274, 2.315, 5.5], [-3.274, -6.946, 5.5], [-6.548, -4.629, 5.58], [-6.548, 0.001, 5.58], [-3.274, -4.629, 5.58], [-3.274, 0.001, 5.58], [-3.274, -9.26, 5.58], [-4.912, -4.63, 7.022], [-4.912, 0.001, 7.022], [-1.638, -4.63, 7.022], [-1.638, 0.001, 7.022], [-8.186, -4.63, 7.022], [-4.911, -2.314, 7.056], [-4.911, 2.316, 7.056], [-1.637, -2.314, 7.056], [-4.911, -6.945, 7.056], [-8.185, -2.314, 7.056], [-6.548, -2.315, 8.716], [-6.548, 2.315, 8.716], [-3.274, -2.315, 8.716], [-3.274, 2.315, 8.716], [-3.274, -6.945, 8.716], [-6.548, -4.63, 8.716], [-6.548, 0.0, 8.716], [-3.274, -4.63, 8.716], [-3.274, 0.0, 8.716], [0.0, 0.0, 8.716], [-4.925, -4.633, 10.384], [-4.922, 0.005, 10.316], [-1.627, -4.636, 10.317], [-1.62, 0.004, 10.381], [-8.185, -4.628, 10.347], [-4.912, -2.329, 10.304], [-4.872, 2.313, 10.308], [-1.64, -2.301, 10.301], [-4.91, -6.94, 10.397], [-8.22, -2.309, 10.312], [-6.386, -2.23, 12.359], [-6.744, 2.253, 12.348], [-3.27, -2.315, 11.902], [-3.404, 2.303, 12.15], [-3.152, -6.94, 12.152], [-6.594, -4.638, 11.896], [-6.544, 0.003, 11.802], [-3.225, -4.561, 11.832], [-3.32, -0.058, 11.827], [-3.23, -9.251, 11.87], [-10.631, -5.863, 14.088], [-12.814, -4.207, 14.263], [-13.107, -6.933, 13.84], [-13.449, -9.68, 14.258], [-13.652, -12.282, 14.062], [-14.92, -2.608, 13.527], [-15.3, -5.501, 14.056], [-15.544, -8.014, 14.077], [-15.826, -10.88, 14.062], [-17.437, -3.754, 14.054], [-17.86, -6.618, 13.547], [-18.01, -9.264, 14.164], [-11.271, -4.365, 16.241], [-13.503, -2.779, 16.234], [-13.744, -5.513, 16.211], [-13.994, -8.193, 16.212], [-14.3, -10.932, 16.266], [-15.654, -1.303, 16.192], [-15.914, -3.962, 16.155], [-16.221, -6.668, 16.232], [-16.464, -9.36, 16.2], [-11.579, -7.057, 16.226], [-11.803, -9.771, 16.176], [-18.645, -7.789, 16.167], [-10.655, -5.774, 18.306], [-12.838, -4.23, 18.306], [-13.11, -6.931, 18.306], [-13.383, -9.632, 18.306], [-13.656, -12.333, 18.306], [-15.02, -2.687, 18.306], [-15.293, -5.388, 18.306], [-15.566, -8.089, 18.306], [-15.839, -10.79, 18.306], [-17.476, -3.844, 18.306], [-17.749, -6.545, 18.306], [-18.022, -9.246, 18.306], [-11.292, -4.359, 20.434], [-13.474, -2.815, 20.434], [-13.747, -5.516, 20.434], [-14.02, -8.217, 20.434], [-14.293, -10.918, 20.434], [-15.657, -1.272, 20.434], [-15.93, -3.973, 20.434], [-16.203, -6.674, 20.434], [-16.476, -9.375, 20.434], [-11.564, -7.06, 20.434], [-11.837, -9.761, 20.434], [-18.658, -7.832, 20.434]]}, "notes_on_the_results": {"warnings": ["The ceramic's top, from which the height is taken, is at its highest C, and 0.42 Å above the bare face's. Of the atoms in its outer 1 Å, 4 of 5 C have risen by 0.22 to 0.42 Å. The rest have kept their heights within 0.1 Å.", "The film wasn't laid on the reconstruction whose surface energy is given, but on a costlier one. On the lower one its height, its structure and any barrier could differ a good deal."], "why_null": "Values of work_of_adhesion_J_per_m2, work_to_part_J_per_m2, work_to_part_before_sides_relax_J_per_m2, work_to_part_by_PET_MAD_J_per_m2, given_back_as_sides_relax_J_per_m2 and contact_angle_degrees that aren't known to be sound are left out."}, "run_times": ["search of a film's placings with PET-MAD (98 atoms): 68 s on 16 vCPUs (AMD EPYC).", "r²SCAN+rVV10 relaxation of a slab, 5 runs (48 to 98 atoms): 25 to 435 s each on 16 vCPUs (AMD EPYC, Intel Xeon)."]}